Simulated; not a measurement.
{"formula": "PtS2", "space_group": "P-3m1", "property": "the electronic and static permittivities, Born charges and optical vibrations at Γ", "method": {"name": "the dielectric response, starting from the crystal as relaxed in r²SCAN", "program": "our DFT code", "run_in": "r²SCAN", "as_run": ["Our DFT code calculated the response to a field and the vibrations at Γ by perturbation theory in r²SCAN, for the relaxed crystal. The k-mesh may be coarse for the vibrations. It wasn't refined further, since a small error in their forces would change the static permittivity by under 4%."], "by_quantity": ["birefringence: r²SCAN, of the electrons alone, at long wavelengths; in size", "refractive index: r²SCAN, of the electrons alone, at long wavelengths"], "in_general": "Perturbation theory gives the electronic permittivity and, except in most magnets, the Born charges. Where it can't take the ground state's functional, another stands in. Harmonic vibrations give the ions' part. Against measurements, r²SCAN's electronic permittivity was typically 5% off (HSE06's 2%), at worst 31% high or 66% low, and the top frequency 3%. Across 120 crystals, r²SCAN's static permittivity was typically 4% off below 20, and 21% above. Our DFT code gives the electrons' response and force constants. A repeat uses VASP. Our own scripts take slopes where runs give only forces or Berry phases, impose symmetry and sum rules, find the modes, and apply Gonze and Lee's formulas.", "caveats": ["In our tests r²SCAN's ε∞ was 7% above measurement in GaAs, but 29% in Cu₂O, whose band edge has d states."]}, "notes": ["Our DFT code calculated the response to a field and the vibrations at Γ by perturbation theory in r²SCAN, for the relaxed crystal. The k-mesh may be coarse for the vibrations. It wasn't refined further, since a small error in their forces would change the static permittivity by under 4%."], "caution": "Some of these results are doubtful; see the notes after them.", "values": {"electronic_permittivity": 11.33, "static_permittivity": 12.3, "refractive_index": 3.366, "birefringence": 1.303, "lowest_optical_vibration_at_Γ_in_cm⁻¹": 301, "highest_vibration_at_Γ_without_the_longitudinal_shift_in_cm⁻¹": 340, "highest_vibration_at_Γ_with_the_longitudinal_shift_in_cm⁻¹": 340}, "structure": {"cell": {"a": 3.548, "c": 5.617}, "sites": [["Pt", "1a", 0, 0, 0], ["S", "2d", "1/3", "2/3", 0.2196]], "relaxed_in": "r²SCAN", "starting_structure": "a measured one from the Crystallography Open Database"}, "notes_on_the_results": {"notes": ["Electronic permittivity ε∞, with the ions held: 14.02 in the plane of a and b and 5.96 along c, with a mean of 11.33. Well below the gap and above the vibrations, the mean gives a refractive index of 3.366, and the birefringence is 1.303, with the lower index for a field along c. In r²SCAN, whose gaps are usually too narrow, the least direct gap is only 1.38 eV, so the index and the figures that follow from it may be too large. In our tests r²SCAN's ε∞ was 7% above measurement in GaAs, but 29% in Cu₂O, whose band edge has d states.", "Born charges in e, as means over directions: Pt +1.93 (principal values −0.03, +2.91 and +2.91), S −0.97 (principal values −1.46, −1.46 and +0.01).", "Static permittivity, with the ions free and the cell held: 15.5 in the plane of a and b and 5.96 along c, with a mean of 12.3. Of the 0.96 that the ions add to the mean, 0.96 comes from the vibration at 312 cm⁻¹ (kinetic energy 75% S and 25% Pt). The polar vibrations' mean frequency, weighted by what each adds and taken over inverse squares, is 312 cm⁻¹.", "Optical vibrations at Γ, without the longitudinal shift, in cm⁻¹: 301 (×2), 312* (×2), 327*, 340. Those marked * are infrared-active. The lowest one's kinetic energy is 100% S, and the highest one's 100% S. With the field that a long polar wave brings, the polar vibrations reach 328 cm⁻¹ at most, so the highest frequency is still the 340 of one that isn't polar."], "on_the_method": {"caveats": ["In r²SCAN, whose gaps are usually too narrow, the least direct gap is only 1.38 eV, so the index and the figures that follow from it may be too large."]}}, "run_times": {"this_calculation": ["Our DFT code, r²SCAN DFPT Γ-point phonons, permittivity and Born charges with their ground state (3 atoms, 450 k-points, 576-point k-mesh for the field's response in a reduced basis): 97 s on 4 vCPUs (AMD EPYC)."]}}